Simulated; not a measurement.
{"material": "amorphous Ga₅₉Sn₄₁ oxide", "nominal_atomic_percent": {"Ga": 21.81, "O": 63.03, "Sn": 15.16}, "how_its_cells_were_made": "The learned potential PET-MAD-S 1.6 cooled 6 melts of about 100 atoms (starting temperature 3300 to 3600 K) at 73 to 78 K/ps, with its pressure corrected to DFT's, to 45% of their starting temperature, and then to 300 K in a few ps. VASP, in r²SCAN+rVV10 without spin, then relaxed each glass's atoms and volume at 0 K. Springs kept the hot anions from pairing. So fast a quench leaves more disorder than a real glass has, and the composition may really crystallise or unmix.", "cell": "Number 6 of 6. One cell's values scatter about the glass's.", "atoms_in_the_cell": {"Ga": 22, "O": 63, "Sn": 15}, "structure": {"method": "A learned potential's quench, last relaxed in r²SCAN+rVV10 by our DFT code.", "cubic_cell_side_angstrom": 10.643, "positions_angstrom": {"Ga": [[6.37, 0.28, 9.73], [10.53, 7.76, 10.14], [9.34, 1.73, 10.37], [1.16, 2.63, 5.05], [7.22, 8.69, 1.11], [3.58, 4.94, 0.28], [3.91, 1.79, 0.03], [7.44, 1.12, 2.29], [4.93, 10.12, 2.22], [1.56, 6.24, 5.08], [3.51, 1.88, 3.21], [6.35, 4.51, 2.1], [6.24, 3.69, 9.63], [0.59, 5.34, 7.77], [9.9, 2.2, 7.21], [6.55, 8.47, 6.01], [8.86, 5.93, 5.54], [2.23, 7.03, 1.73], [10.62, 0.71, 2.47], [3.68, 4.51, 4.05], [2.27, 9.87, 4.59], [4.27, 10.59, 7.29]], "O": [[10.59, 1.77, 8.95], [8.87, 8.03, 9.34], [0.23, 2.46, 3.21], [1.93, 4.33, 4.8], [7.72, 6.83, 6.6], [2.74, 0.83, 9.51], [2.17, 4.35, 7.85], [9.38, 7.17, 4.15], [3.82, 9.53, 0.63], [5.53, 1.91, 9.8], [6.14, 0.49, 3.46], [4.01, 6.97, 1.29], [2.31, 1.15, 4.37], [6.59, 10.5, 0.94], [5.62, 10.29, 6.05], [2.75, 9.81, 6.48], [6.36, 7.93, 10.32], [6.89, 2.42, 6.12], [7.96, 9.38, 5.0], [8.87, 0.71, 6.83], [10.64, 5.9, 6.09], [10.04, 6.18, 0.4], [9.12, 0.89, 1.4], [4.27, 1.21, 1.72], [2.86, 3.48, 2.46], [1.23, 8.2, 5.05], [10.38, 9.07, 6.87], [5.29, 4.22, 0.56], [5.13, 5.35, 3.18], [2.87, 3.27, 10.26], [5.28, 7.51, 5.17], [2.66, 8.75, 9.06], [6.0, 8.53, 2.48], [4.57, 2.83, 4.36], [8.19, 0.41, 9.51], [2.67, 6.48, 3.54], [2.55, 6.73, 6.66], [1.14, 8.24, 0.94], [7.29, 9.08, 7.67], [7.94, 3.02, 10.13], [5.05, 9.98, 8.87], [9.84, 4.31, 8.33], [7.4, 3.01, 2.42], [10.26, 4.9, 2.91], [0.19, 9.6, 9.51], [5.23, 7.3, 7.98], [9.98, 3.17, 5.58], [8.89, 8.37, 1.67], [3.58, 9.28, 3.4], [5.22, 4.09, 8.13], [7.94, 4.87, 4.39], [0.33, 10.19, 3.83], [3.83, 1.79, 7.28], [1.88, 5.39, 0.96], [0.71, 6.97, 8.62], [1.11, 1.89, 6.76], [10.29, 3.34, 0.48], [1.36, 0.71, 1.29], [7.68, 5.55, 1.39], [4.39, 4.87, 5.84], [8.59, 1.28, 3.93], [3.64, 6.16, 9.55], [7.33, 5.35, 9.28]], "Sn": [[1.6, 8.38, 7.39], [7.23, 0.63, 5.3], [9.15, 6.49, 2.26], [0.98, 3.84, 1.84], [1.9, 9.97, 10.62], [9.91, 8.93, 4.9], [4.4, 8.11, 9.88], [2.04, 2.41, 8.46], [8.95, 3.29, 3.84], [9.04, 4.69, 10.15], [5.08, 3.05, 6.33], [4.65, 7.37, 3.35], [3.99, 5.69, 7.62], [9.1, 9.82, 8.25], [7.21, 7.2, 8.55]]}}, "density": {"method": "The volume that VASP's r²SCAN+rVV10 gave after the learned potential's quench.", "known_error": "It was 4% from the measured density (root mean square) in 45 oxide glasses and dense films.", "g_per_cm3": 5.95}, "thermal_conductivity": {"method": "Calculated by the harmonic theory of Allen and Feldman, in r²SCAN+rVV10 without spin, by our plane-wave PAW DFT code. That relaxed the cell's atoms again at its volume, to 0.003 eV/Å, and found its force constants by perturbation theory, at 500 eV and Γ. They were interpolated to 4×4×4 wavevectors, with the long-ranged forces of the Born charges. A mode's diffusivity sums its couplings to the others by the heat flux, and we gave that sum's delta function a Gaussian's standard deviation of 1.1 meV, which is four spacings of the lower half of the modes. The modes have Bose–Einstein statistics, and the structure is frozen at every temperature. Anharmonicity, the long free paths of sound waves, any electrons' heat and a film's interfaces are left out.", "known_error": "It usually reads low, and it failed its check on films. For about 55 bulk oxide glasses at room temperature, it gave a median 0.8 of the measured value, and 0.65 to 1.1 for eight in ten. About a quarter of those were measured as diffusivities, which we multiplied by our own heat capacities. For 19 oxide and nitride films the median was 0.8 too, but that range was 0.5 to 1.6, and it predicted the changes between one laboratory's films no better than assuming none. In–Zn and In–Ga–Zn oxides read 0.45 to 0.75, and no oxide of Hf or Zr could be checked. Other temperatures are nearly unchecked, and the cold values can be much lower still, as Si₃N₄'s was at 100 K.", "at_300_k_w_per_m_k": 0.873, "along_x_y_and_z_at_300_k_w_per_m_k": [0.83, 0.906, 0.882], "by_temperature_w_per_m_k": {"100 K": 0.473, "150 K": 0.635, "200 K": 0.744, "250 K": 0.819, "300 K": 0.873, "400 K": 0.939, "500 K": 0.976, "600 K": 0.998}}, "dielectric_response": {"method": "Perturbation theory in r²SCAN+rVV10 by our DFT code, on a shifted 2×2×2 mesh, with the ions' part from the harmonic modes at Γ. One soft mode can dominate that part in a cell.", "known_error": "These weren't themselves checked against measurements. In 356 oxide cells both constants were a median 2% above those of a method in VASP, whose static constant erred by about 25% against measured oxides. That one was 1.6 to 1.8 times too high for five of nine films with much La or Zr, and only 0.4 to 0.6 of the four highest measured constants, those of Nb₂O₅, SrTa₂O₆, LaLuO₃ and a bismuth borate.", "electronic_dielectric_constant": 3.94, "static_dielectric_constant": 14.0, "mean_born_charges_e": {"Ga": 3.06, "O": -2.03, "Sn": 4.05}}, "run_times": ["r²SCAN+rVV10 relaxation, perturbation theory with a field and Allen–Feldman sums in our DFT code (100 atoms): 567 s on 16 vCPUs (AMD EPYC)."]}